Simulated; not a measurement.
{"formula": "K2Mg2S3", "space_group": "C2/c", "property": "Bader charges", "method": {"name": "r²SCAN+rVV10, with Bader's analysis of the density", "program": "our DFT code", "known_error": "In our tests on over 100 crystals, our DFT code's and VASP's mean charges of an element differed by 0.01 e in the median, and by about 0.3 e at most, in perchlorates, where our DFT code's match a calculation with all the electrons."}, "notes": ["A Bader charge is not an oxidation state: in a salt it's usually smaller, and in an alloy it also counts how the atoms share the space.", "Our own script averages the atoms' charges, and gives any maximum of the density on a bond between two like atoms of a non-metal or metalloid to those atoms.", "The remaining notes are on the crystal's structure and ground state.", "The gap in r²SCAN+rVV10 is typically 20 to 30% too narrow, by our tests."], "values": {"mean_charges_e": {"K": 0.8, "Mg": 1.66, "S": -1.65}, "mean_basin_volumes_Å3": {"K": 21.5, "Mg": 6.4, "S": 40.3}}, "structure": {"cell": {"a": 15.899, "b": 14.213, "c": 6.869, "beta": 114.43}, "sites": [["K", "4e", 0, 0.0671, 0.25], ["K", "4e", 0, 0.7842, 0.25], ["K", "8f", 0.0953, 0.4096, 0.5672], ["Mg", "8f", 0.1909, 0.2317, 0.2582], ["Mg", "8f", 0.2206, 0.0745, 0.798], ["S", "8f", 0.1184, 0.3755, 0.0713], ["S", "8f", 0.1488, 0.2069, 0.5608], ["S", "8f", 0.1642, 0.0742, 0.0842]], "relaxed_in": "r²SCAN+rVV10", "starting_structure": "a calculated one from the Alexandria database"}, "ground_state": {"method": "r²SCAN+rVV10", "program": "our DFT code", "energy_above_hull_meV_per_atom": 5, "magnetic_order": "none"}, "run_times": {"this_property": ["Our DFT code, r²SCAN+rVV10 single point with Bader charges (28 atoms, 75 k-points): 29 s on 16 vCPUs (Intel Xeon)."]}}